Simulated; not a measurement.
{"formula": "Ba3Al2P4", "space_group": "Pnma", "property": "electric field gradients and quadrupole couplings", "method": {"name": "r²SCAN+rVV10", "program": "dft", "known_error": "In our tests on 74 crystals, 83 quadrupole couplings of various elements lay typically 10% from the measured ones, and within 25% four times in five, though small ones can be far off."}, "notes": ["The gradients are for atoms at rest. Vzz is the tensor's principal value of largest size. A coupling is the size of eQVzz/h, for the isotope's tabulated quadrupole moment Q (Stone, IAEA, INDC(NDS)-0833, 2021). A site's number counts its element's sites in the structure's order.", "The remaining notes are on the crystal's structure and ground state.", "The gap in r²SCAN+rVV10 is typically 20 to 30% too narrow, by our tests."], "values": {"sites": {"Ba1": {"Vzz_1e21_V_per_m2": -10.2, "asymmetry": 0.72, "isotope": "137Ba", "quadrupole_coupling_size_MHz": 58.4, "highest_NQR_line_MHz": 31.6}, "Ba2": {"Vzz_1e21_V_per_m2": -5.04, "asymmetry": 0.66, "isotope": "137Ba", "quadrupole_coupling_size_MHz": 28.7, "highest_NQR_line_MHz": 15.4}, "Al": {"Vzz_1e21_V_per_m2": -0.85, "asymmetry": 0.66, "Vzz_axis": "at 33° to its shortest bond (to P)", "isotope": "27Al", "quadrupole_coupling_size_MHz": 3.01, "highest_NQR_line_MHz": 0.842}, "P1": {"Vzz_1e21_V_per_m2": -4.76, "asymmetry": 0.51}, "P2": {"Vzz_1e21_V_per_m2": -3.27, "asymmetry": 0.15}, "P3": {"Vzz_1e21_V_per_m2": 1.71, "asymmetry": 0.46}}}, "structure": {"cell": {"a": 7.264, "b": 11.532, "c": 11.602}, "sites": [["Ba", "4c", 0.0963, 0.25, 0.2341], ["Ba", "8d", 0.0784, 0.0772, 0.8614], ["Al", "8d", 0.0582, 0.125, 0.536], ["P", "4c", 0.3074, 0.25, 0.4721], ["P", "4c", 0.4096, 0.25, 0.8308], ["P", "8d", 0.1531, 0.5568, 0.6128]], "relaxed_in": "r²SCAN+rVV10", "starting_structure": "a calculated one from the Materials Project"}, "ground_state": {"method": "r²SCAN+rVV10", "program": "dft", "energy_above_hull_meV_per_atom": 0, "magnetic_order": "none"}, "notes_on_the_results": {"notes": ["By Löwdin's projections, Al's p orbital along the axis of Vzz holds 0.60 electrons, and the two across it 0.61 each on average. These counts move charge from anions to cations, so they compare only between sites with like neighbours, and to about 0.03 electron. In our tests an imbalance of under 0.2 electron followed the gradient poorly.", "The remaining notes are on the crystal's structure and ground state.", "An estimate puts this formula's other structure higher. It rests on a stored DFT result in the DFT code's r²SCAN, shifted by a fit to the scale of the DFT code's r²SCAN+rVV10. Only the shift depends on a structure that a learned potential relaxed."]}, "run_times": {"this_property": ["r²SCAN+rVV10 single point with electric field gradients (36 atoms, 54 k-points): 21 s on 16 vCPUs (AMD EPYC).", "r²SCAN+rVV10 single point (36 atoms, 54 k-points): 21 s on 16 vCPUs (AMD EPYC).", "Together these used 11 vCPU-minutes."]}}